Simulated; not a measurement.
{"formula": "Ca2HfPt7P3", "space_group": "I-4m2", "property": "optical response and colour of a metal", "method": {"name": "r²SCAN", "program": "dft", "known_error": "In our tests on 21 metals, its reflectance near 633 nm missed the measured one by 4 percentage points in the median, but by 19 to 28 in copper, TiN and AuAl₂, and in an earlier test by 38 in VN."}, "notes": ["The spectrum is that of independent particles, without local fields or spin–orbit coupling. The free electrons' damping isn't calculated, but taken as 0.1 eV. The transitions between bands are smeared by 0.1 eV, and their lifetimes, which would smooth peaks and dips, are left out.", "A reflectance is a flat surface's at normal incidence, and the colour is that of its mirror reflection in daylight. They and ε are means over polarisations. The film is free-standing and has that mean ε, and the sunlight is AM1.5G. The sphere is far smaller than the wavelength, and a value for a range is a mean over photon energy.", "The lowest plasmon is taken as the first energy at which ε₁ rises through zero with an ε₂ under 2, or under 5 if that zero is sharp. The strongest peak of energy loss can lie far higher. Over 8 eV ε₁ often grazes zero, so the plasmon can be many eV wide, and another zero could have counted. Its energy hasn't been tested against measurement."], "values": {"unscreened_plasma_energy_of_free_electrons_eV": 2.9, "least_unscreened_plasma_energy_over_polarisations_eV": 2.09, "polarisation_of_plasmon_and_onset": "across c", "lowest_plasmon_eV": 14.51, "interband_onset_eV": null, "reflectance_percent": {"450 nm": 47, "550 nm": 49, "633 nm": 52, "650 nm": 53}, "permittivity_at_633_nm": {"ε1": 1.3, "ε2": 19}, "interband_ε2": {"0.5 eV": 24, "0.75 eV": 25, "1 eV": 34, "1.25 eV": 26, "1.5 eV": 30, "2 eV": 18, "3 eV": 14, "5 eV": 8.9}, "colour_CIELAB": {"L*": 75, "a*": 1, "b*": 3, "C*": 3}, "sunlight_absorbed_by_an_opaque_piece_percent": 48, "daylight_through_a_10_nm_film_percent": 27, "width_of_hyperbolic_range_eV": 0.0, "absorption_of_a_small_sphere_in_water_um2_per_um3": {"400 to 700 nm": 15, "700 to 1350 nm": 4.6}, "mean_interband_ε2_from_800_to_2500_nm": 28}, "structure": {"cell": {"a": 4.053, "c": 27.217}, "sites": [["Ca", "4e", 0, 0, 0.1679], ["Hf", "2a", 0, 0, 0], ["Pt", "2b", 0, 0, 0.5], ["Pt", "4e", 0, 0, 0.2921], ["Pt", "4f", 0, 0.5, 0.0727], ["Pt", "4f", 0, 0.5, 0.5738], ["P", "2c", 0, 0.5, 0.25], ["P", "4e", 0, 0, 0.3763]], "relaxed_in": "r²SCAN", "starting_structure": "a calculated one, made by putting other elements into a structure from the Materials Project or the Crystallography Open Database and relaxing it with the learned potential PET-OMat"}, "ground_state": {"method": "r²SCAN", "program": "dft", "energy_above_hull_meV_per_atom": 0, "magnetic_order": "none"}, "notes_on_the_results": {"notes": ["The free electrons' plasma energy is 2.90 eV (3.2 across c and 2.1 along c). The plasmon is given for light polarised across c, where the crystal conducts best. That polarisation's ε₁ first rises through zero at 0.61 eV, but with an ε₂ of 25 that is too damped to count as a plasmon. The lowest zero that is sharp, or has little loss, is the plasmon at 14.51 eV.", "Up to 8 eV, the mean ε₂ of the transitions between bands has a local peak of 35 at 1.0 eV. For light polarised across c, the ε₂ of the transitions between bands is already over 1 at 0.3 eV, the lowest energy that is looked at, so no onset is given. A clear window, in which it stays under 1 just above the plasmon, is looked for only where the plasmon lies under 5 eV.", "The absorption of a small sphere of it in water has no strong, clear peak between 0.5 and 5 eV, but rises to 48 μm² per μm³ by 5 eV. The sphere's plasmon needs ε₁ near −3.5 and a small ε₂.", "From 6.65 eV to 8 eV, the highest that is looked at, ε₁ is negative for one polarisation and positive for another, and that is the widest of several such stretches. But to count as hyperbolic it has to be larger in size than ε₂ in both, and no such range is 0.05 eV wide. Within that stretch it comes nearest at 7.36 eV, where ε is 0.75 + 5.3i across c and −0.93 + 6.4i along c."]}, "run_times": {"this_property": ["r²SCAN single point with independent-particle optics (13 atoms, 256 k-points, 128-point k-mesh for the optics, 213 bands, k·p interpolation between the k-points): 2.6 min on 4 vCPUs (AMD EPYC)."]}}